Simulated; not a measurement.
{"formula": "CuAl", "space_group": "Pm-3m", "property": "plasma frequency and Fermi velocity", "method": {"name": "r²SCAN", "program": "The DFT code and BoltzTraP2 26.3.1", "known_error": "In our tests on 28 metals, its plasma frequencies missed the measured ones by 13% in the median and were mostly too high, most of all in the magnets Fe and FeSn, at 1.7 and 2.6 times the measured."}, "notes": ["BoltzTraP2 interpolated the bands from 280 irreducible k-points. The sums over the Fermi surface are at 300 K, without spin–orbit coupling. The plasma frequency is Drude's, unscreened. All electrons are taken to have one mean free path λ, which isn't calculated. Correlations that make electrons heavier are left out."], "caution": "The crystal's structure or ground state is in some doubt; see the notes after the results.", "structure": {"cell": {"a": 2.956}, "sites": [["Cu", "1a", 0, 0, 0], ["Al", "1b", 0.5, 0.5, 0.5]], "relaxed_in": "r²SCAN", "starting_structure": "a calculated one from the Materials Project"}, "values": {"plasma_frequency_eV": 7.3, "rms_fermi_velocity_1e5_m_per_s": 9.93, "resistivity_times_mean_free_path_1e-16_ohm_m2": 9.95}, "ground_state": {"method": "r²SCAN", "program": "dft", "energy_above_hull_meV_per_atom": 69, "magnetic_order": "none"}, "notes_on_the_results": {"notes": ["On their own k-mesh, these sums have 0.27 states per eV and atom at the Fermi level.", "The remaining notes are on the crystal's structure and ground state.", "The crystal lies 69 meV per atom above another structure of this formula, a measured one (COD 9017528) in space group C2/m."]}, "run_times": {"this_property": ["r²SCAN single point with band energies, 3 runs (2 atoms, 13×13×13 k-mesh): from 5 s (bands at 110 k-points) to 6 s (bands at 320 k-points) on 4 vCPUs (AMD EPYC), summing to 17 s.", "BoltzTraP2, band interpolation and Boltzmann transport, 2 runs (2 atoms, 4 bands): 9 s (110 irreducible k-points) and 9 s (280 irreducible k-points) on 4 vCPUs (Intel Xeon).", "Together these used 2.3 vCPU-minutes."]}}